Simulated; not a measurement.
{"formula": "LaSc5In4", "space_group": "P4/mmm", "property": "magnetic ground state among collinear orders", "method": {"name": "r²SCAN", "program": "dft", "known_error": "On metals with no moment on V to Ni or in an f shell in our tests, it told rightly whether a magnet has a net moment or is an antiferromagnet in 4 of 7, gave moments to 7 of 18 that have no magnetic order, and made weak magnets' moments several times too large. Its competing phases and elements may have used any of our builds. Put on one zero, their energies agreed within 0.13 meV per atom in nine of ten, but about one magnetic run in fifty ended in another state."}, "notes": ["The moments are spins alone, and a site's is that within a sphere whose radius is about 0.4 of its atom's shortest bond.", "A label such as Sc1 counts that element's sites, in the structure's order.", "r²SCAN can give a metal moments that are too large, or that the real one lacks, and can choose the wrong order."], "caution": "Some of these results are doubtful; see the notes after them.", "structure": {"cell": {"a": 3.356, "c": 21.193}, "sites": [["La", "1a", 0, 0, 0], ["Sc", "1d", 0.5, 0.5, 0.5], ["Sc", "2h", 0.5, 0.5, 0.121], ["Sc", "2h", 0.5, 0.5, 0.3088], ["In", "2g", 0, 0, 0.2132], ["In", "2g", 0, 0, 0.4041]], "relaxed_in": "r²SCAN", "starting_structure": "a calculated one from the Alexandria database"}, "values": {"magnetic_order": "ferrimagnetic", "kind_of_order_is_decided_in_this_method": false, "net_moment_μB_per_formula_unit": 0.12, "magnetisation_T": 0.006, "site_moments_μB": {"Sc1": -0.33, "Sc2": [0.23, -0.47], "Sc3": 0.32}, "spin_polarisation_at_fermi_level_percent": -13, "list_of_orders": [{"order": "the ground state's order (spins opposed in half of the Sc2–Sc3 pairs at 4.02 Å, all of the Sc1–Sc3 pairs at 4.07 Å and all of the Sc2–Sc2 pairs at 5.23 Å)", "energy_meV_per_magnetic_atom": -15.2}, {"order": "spins opposed in none of the Sc2–Sc3 pairs at 4.02 Å, all of the Sc1–Sc3 pairs at 4.07 Å and all of the Sc2–Sc2 pairs at 5.23 Å", "energy_meV_per_magnetic_atom": -12.8}, {"order": "spins opposed in all of the Sc2–Sc3 pairs at 4.02 Å, all of the Sc1–Sc3 pairs at 4.07 Å and all of the Sc2–Sc2 pairs at 5.23 Å", "energy_meV_per_magnetic_atom": -11.3}, {"order": "parallel spins (0.2 μB on Sc)", "energy_meV_per_magnetic_atom": 0}]}, "ground_state": {"method": "r²SCAN", "program": "dft", "energy_above_hull_meV_per_atom": 111}, "notes_on_the_results": {"notes": ["Another order lies about as low in the rougher runs, and the net moment is small, so the kind of order isn't decided.", "By their coarse meshes of k-points, the list's energies can be several meV off.", "The polarisation is averaged over about 0.1 eV, and is negative since it favours the minority spin.", "Spins are parallel out to 3.36 Å, and opposed in all of the Sc2–Sc3 pairs at 3.98 Å and in all of the Sc1–Sc3 pairs at 4.05 Å. That leaves out the Sc atoms with smaller moments.", "This is the lowest state found from 30 collinear starts. The list's distances and energies, per magnetic atom, are from rougher runs with fewer k-points, on the structure relaxed from parallel spins. With the two compared states relaxed and with the full k-points, this state lies 15.0 meV per magnetic atom below parallel spins. The list leaves out further states, from −10.8 up. The atoms that count as magnetic here are 4/5 of the Sc.", "In its magnetic order, a distortion shifts atoms by up to 0.03 Å, which is averaged out in the structure that is given."]}}